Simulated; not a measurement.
{"formula": "FeCoAs", "space_group": "P-62m", "property": "shifts of the vibrations at Γ with pressure", "method": {"name": "harmonic modes at Γ, from force constants by displacements in r²SCAN, in cells with 2% less and more volume, with the shape and atoms relaxed, in the same magnetic order", "program": "The DFT code, with our own scripts for the modes and their slopes", "known_error": "In our only test on a metal, Sb, the slope was nearly twice the measured one, while in 14 insulators without moments, half of 62 measured slopes, all under 10 cm⁻¹ per GPa, were met within 0.4."}, "notes": ["A Grüneisen parameter is −d ln ν/d ln V, and a slope is that times the frequency over the bulk modulus, both at zero pressure and 0 K.", "Under 50 cm⁻¹ neither a Grüneisen parameter nor a slope counts as a value, since a small error in the forces can change them much.", "In our tests, two codes' Grüneisen parameters differed by up to 0.15 for lines above 170 cm⁻¹, and mostly by up to 0.4 for those from 90 to 150, and none under 90 was compared. For a line near 90 cm⁻¹ that pressure softens fast, they were −5.9 and −4.4.", "In our tests on 20 non-magnetic metals in r²SCAN, 1.5 times the k-points along each axis changed the highest line's Grüneisen parameter by 3% or less in 18, and by 10 and 14% in the other two.", "The k-points can move a metal's low modes far: in our tests a denser mesh raised one by half in one metal, and made a large imaginary one real in another.", "The remaining notes are on the crystal's structure and ground state.", "r²SCAN puts the magnetic metals Cr, Fe and Co too low in energy beside many of their compounds, so one that has been made can seem unstable, most of all where that element is among its competing phases.", "r²SCAN can give a metal moments that are too large, or that the real one lacks, and can choose the wrong order."], "caution": "Some of these results are doubtful; see the notes after them.", "structure": {"cell": {"a": 6.006, "c": 3.59}, "sites": [["Fe", "3f", 0.4054, 0, 0], ["Co", "3g", 0.7468, 0, 0.5], ["As", "1a", 0, 0, 0], ["As", "2d", "1/3", "2/3", 0.5]], "relaxed_in": "r²SCAN", "starting_structure": "a calculated one from the Open Quantum Materials Database"}, "values": {"highest_mode_slope_cm-1_per_GPa": 3.6, "highest_mode_gruneisen_parameter": 1.91, "least_gruneisen_parameter_of_modes_from_50_cm-1": 1.1, "modes": [{"frequency_cm-1": 20, "symmetry": "A2″", "allowed_in": "infrared", "gruneisen_parameter": null, "slope_cm-1_per_GPa": null, "kinetic_energy_and_motion": "As 55%, Co 35%"}, {"frequency_cm-1": 113, "symmetry": "E′", "allowed_in": "Raman and infrared", "gruneisen_parameter": 2.2, "slope_cm-1_per_GPa": 1.6, "kinetic_energy_and_motion": "Fe 47%, As 39%"}, {"frequency_cm-1": 141, "symmetry": "A2′", "allowed_in": "neither Raman nor infrared", "gruneisen_parameter": 1.3, "slope_cm-1_per_GPa": 1.2, "kinetic_energy_and_motion": "Fe 94%; stretches Fe–As"}, {"frequency_cm-1": 149, "symmetry": "E′", "allowed_in": "Raman and infrared", "gruneisen_parameter": 1.1, "slope_cm-1_per_GPa": 1.0, "kinetic_energy_and_motion": "Fe 37%, As 34%, Co 28%"}, {"frequency_cm-1": 165, "symmetry": "A1″", "allowed_in": "neither Raman nor infrared", "gruneisen_parameter": 1.3, "slope_cm-1_per_GPa": 1.3, "kinetic_energy_and_motion": "As 100%; stretches Fe–As"}, {"frequency_cm-1": 166, "symmetry": "E″", "allowed_in": "Raman", "gruneisen_parameter": 3.0, "slope_cm-1_per_GPa": 3.1, "kinetic_energy_and_motion": "Co 99%; stretches Co–As"}, {"frequency_cm-1": 178, "symmetry": "E′", "allowed_in": "Raman and infrared", "gruneisen_parameter": 2.47, "slope_cm-1_per_GPa": 2.7, "kinetic_energy_and_motion": "Fe 57%, Co 24%, As 19%; stretches Fe–As"}, {"frequency_cm-1": 179, "symmetry": "A1′", "allowed_in": "Raman", "gruneisen_parameter": 2.05, "slope_cm-1_per_GPa": 2.3, "kinetic_energy_and_motion": "Fe 97%"}, {"frequency_cm-1": 185, "symmetry": "E″", "allowed_in": "Raman", "gruneisen_parameter": 2.61, "slope_cm-1_per_GPa": 3.0, "kinetic_energy_and_motion": "Fe 99%; stretches Fe–As"}, {"frequency_cm-1": 230, "symmetry": "A2′", "allowed_in": "neither Raman nor infrared", "gruneisen_parameter": 1.84, "slope_cm-1_per_GPa": 2.6, "kinetic_energy_and_motion": "Co 94%; stretches Co–As"}, {"frequency_cm-1": 235, "symmetry": "A2″", "allowed_in": "infrared", "gruneisen_parameter": 2.18, "slope_cm-1_per_GPa": 3.2, "kinetic_energy_and_motion": "Fe 60%, As 40%; stretches Fe–As"}, {"frequency_cm-1": 256, "symmetry": "E′", "allowed_in": "Raman and infrared", "gruneisen_parameter": 1.61, "slope_cm-1_per_GPa": 2.6, "kinetic_energy_and_motion": "As 69%, Fe 26%; stretches Fe–As"}, {"frequency_cm-1": 274, "symmetry": "A1′", "allowed_in": "Raman", "gruneisen_parameter": 2.26, "slope_cm-1_per_GPa": 3.9, "kinetic_energy_and_motion": "Co 97%; stretches Co–As"}, {"frequency_cm-1": 290, "symmetry": "E′", "allowed_in": "Raman and infrared", "gruneisen_parameter": 1.83, "slope_cm-1_per_GPa": 3.3, "kinetic_energy_and_motion": "As 55%, Co 42%; stretches Co–As"}, {"frequency_cm-1": 299, "symmetry": "A2″", "allowed_in": "infrared", "gruneisen_parameter": 2.24, "slope_cm-1_per_GPa": 4.2, "kinetic_energy_and_motion": "As 65%, Co 33%; stretches Co–As"}, {"frequency_cm-1": 305, "symmetry": "E′", "allowed_in": "Raman and infrared", "gruneisen_parameter": 1.91, "slope_cm-1_per_GPa": 3.6, "kinetic_energy_and_motion": "Co 56%, As 44%; stretches Co–As"}], "bulk_modulus_GPa": 160, "percent_change_of_axes_for_1_percent_of_volume": {"a": 0.33, "c": 0.34}}, "ground_state": {"method": "r²SCAN", "program": "dft", "energy_above_hull_meV_per_atom": 201, "magnetic_order": "antiferromagnetic"}, "notes_on_the_results": {"notes": ["In frozen waves, with the same functional and other k-points, the mode nearest to the one at 20 cm⁻¹ lies at 40, so that frequency is doubtful.", "The line at 20 cm⁻¹ would turn imaginary within the range of volume, so its slope holds only close to the relaxed crystal.", "If it's really a metal, free electrons largely hide the infrared lines.", "A separate calculation of its harmonic spectrum, by frozen waves, found no imaginary mode at its own wavevectors."]}, "run_times": {"this_property": ["r²SCAN relaxation in a fixed cell, 5 runs (18 atoms, 448 k-points, spin-polarised): from 34 s (1 step) to 77 s (3 steps) on 16 vCPUs (AMD EPYC), summing to 4.5 min.", "r²SCAN finite-difference Γ-point phonons with their ground state, 3 runs (18 atoms, 448 k-points, spin-polarised): 41 to 61 min each on 16 vCPUs (AMD EPYC), summing to 2.6 h.", "Together these used 43 vCPU-hours."]}}